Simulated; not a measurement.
{"formula": "Sc2CCl2", "space_group": "P-3m1", "property": "effective masses", "method": {"name": "r²SCAN+rVV10 without spin–orbit coupling or phonons, as the bare bands' conductivity masses, averaged over each edge's carriers at 300 K", "program": "The DFT code and BoltzTraP2 26.3.1", "known_error": "In our tests against HSE06 with spin–orbit coupling, r²SCAN's mean masses were 8% off for the electrons of 12 semiconductors and 13% off for the holes of nine, which were mostly too light."}, "notes": ["A carrier's mass is the harmonic mean over directions.", "The distance to the next band is the least at one k-point, among the states within 0.1 eV of the edge."], "caution": "The crystal's structure or ground state is in some doubt; see the notes after the results.", "values": {"electron_mass_mₑ": 0.62, "electron_masses_by_direction_mₑ": {"in the ab plane": 0.44, "along c": 3.1}, "electron_density_of_states_mass_mₑ": 2.0, "effective_density_of_conduction_states_at_300_K_per_cm3": 7.1e+19, "conduction_bottom_at": "M", "distance_to_the_next_conduction_band_eV": 2.95, "hole_mass_mₑ": 1.9, "hole_masses_by_direction_mₑ": {"in the ab plane": 1.3, "along c": 45}, "hole_density_of_states_mass_mₑ": 4.1, "effective_density_of_valence_states_at_300_K_per_cm3": 2.1e+20, "valence_top_at": "Γ", "distance_to_the_next_valence_band_eV": 0.0}, "structure": {"cell": {"a": 3.427, "c": 8.864}, "sites": [["Sc", "2d", "1/3", "2/3", 0.1385], ["C", "1a", 0, 0, 0], ["Cl", "2d", "1/3", "2/3", 0.6741]], "relaxed_in": "r²SCAN+rVV10", "starting_structure": "a calculated one from the Materials Project"}, "ground_state": {"method": "r²SCAN+rVV10", "program": "dft", "energy_above_hull_meV_per_atom": 0, "magnetic_order": "none"}, "notes_on_the_results": {"notes": ["Two bands meet at the valence top, to within 5 meV.", "The remaining notes are on the crystal's structure and ground state.", "At its size, the gap in r²SCAN+rVV10 is typically 20 to 40% too narrow, by our tests, and can be under half the real one."]}, "run_times": {"this_property": ["r²SCAN+rVV10 single point with band energies, 6 runs (5 atoms, 144 k-points): from 5 s (bands at 69 k-points) to 11 s (bands at 252 k-points) on 4 vCPUs, summing to 48 s.", "BoltzTraP2, band interpolation and Boltzmann transport (5 atoms, 3 bands, 685 irreducible k-points): 53 s on 4 vCPUs (AMD EPYC).", "Together these used 6.7 vCPU-minutes."]}}